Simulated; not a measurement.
{"formula": "Ca3AsN", "space_group": "Pnma", "property": "point defect", "of": {"defect": "N on As's site"}, "method": {"name": "HSE06 supercell at one k-point, with the atoms held where r²SCAN left them after a search in PBEsol, and corrected for its size", "program": "VASP 6.6.1, with our DFT code for the band gap and the permittivities, and pydefect 0.10.1 for the correction"}, "notes": ["Charges from +2 to −2 were calculated, in a supercell of 60 atoms whose images lie 9.5 Å apart. There, at one mean-value k-point, away from Γ, VASP relaxed 20 defect structures with PBEsol, and then, with r²SCAN, the best at each charge that the defect held. A relaxation stops, often at its first step in the second functional, once it is predicted to gain under 4 meV more in the first or 8 meV in the second, and that gain is counted. One that runs out of steps may have up to 50 meV left. The size correction (after Kumagai and Oba) uses a static permittivity of 23 to 26 by axis.", "An electron that might trap itself beside it wasn't sought. Only the nearest neighbours are listed, so longer bonds may be left out.", "The remaining notes are on the crystal's structure and ground state.", "The gap in r²SCAN is typically 20 to 30% too narrow, by our tests."], "caution": "Some of these results are doubtful; see the notes after them.", "structure": {"cell": {"a": 6.699, "b": 9.502, "c": 6.701}, "sites": [["Ca", "4c", 0.0062, 0.25, 0.0396], ["Ca", "8d", 0.2186, 0.0204, 0.7186], ["As", "4c", 0.4834, 0.25, -0.0019], ["N", "4a", 0, 0, 0]], "relaxed_in": "r²SCAN", "starting_structure": "a measured one from the Crystallography Open Database"}, "values": {"host_band_gap_eV": 1.7, "stable_charges": [0, -1], "transition_levels": [{"charges": "0/-1", "above_valence_band_eV": 1.69, "below_conduction_band_eV": 0.01}]}, "ground_state": {"method": "r²SCAN", "program": "our DFT code", "energy_above_hull_meV_per_atom": 0, "magnetic_order": "none"}, "notes_on_the_results": {"notes": ["VASP then ran HSE06 on three of the defect's structures and on the perfect cell, with the atoms held. Those are the states that were stable in r²SCAN or might become so, and the hybrid hasn't tested any other charge. The valence-band top is the perfect cell's highest level, moved by r²SCAN's step from its k-point to the true top, and the gap of 1.7 eV is HSE06's by our DFT code.", "As the Fermi level rises through the gap, the defect's charge goes from 0 to −1. (0/−1) lies 1.69 eV above the valence-band top and 0.01 eV below the conduction-band bottom. No positive state was found to be stable in the gap.", "Counting from the valence-band top, the study from r²SCAN's energies, in the same gap, has (0/−1) at 1.63 eV.", "At a charge of 0, it has 4 Ca at 2.41 to 2.45 Å, where As had 10 Ca at 3.06 to 3.61 Å (of which 6 Ca are now 3.83 to 4.34 Å away), and lies 1.0 Å off the site. At a charge of −1, with one unpaired electron and 38% of the atoms' spin on one N, it has 4 Ca at 2.33 to 2.45 Å, where As had 10 Ca at 3.06 to 3.61 Å (of which 6 Ca are now 3.94 to 4.52 Å away), and lies 1.3 Å off the site.", "The level (0/−1) lies so near the conduction-band bottom that the charge −1 may not be stable."], "on_the_method": {"known_error": "This sort of defect wasn't checked systematically, but donors' levels deeper than 0.1 eV were 0.3 eV from measured ones on average, and anion vacancies' 0.5 eV."}}, "run_times": {"this_property": ["Our DFT code, r²SCAN single point (20 atoms, 24 k-points): 12 s on 4 vCPUs (Intel Xeon).", "Our DFT code, HSE06 single point (20 atoms, 32 k-points): 69 s on 32 vCPUs (Intel Xeon).", "Our DFT code, r²SCAN single point with band energies (20 atoms, 54 k-points, bands at 4 k-points): 23 s on 4 vCPUs (Intel Xeon).", "Our DFT code, r²SCAN DFPT Γ-point phonons, permittivity and Born charges with their ground state (20 atoms, 72 k-points, further k-points of its own for the field's response): 3.4 min on 16 vCPUs (AMD EPYC).", "pydefect, finite-size charge corrections, 22 runs: 2 to 3 s each on 4 vCPUs, summing to 51 s.", "Its runs, timed or not, include those on the perfect crystal, and the semilocal search for the defect's structures."]}}